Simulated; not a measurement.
{"formula": "Rb2U2NpS6", "space_group": "C2/m", "property": "band gap", "method": {"name": "HSE06, without phonons or spin–orbit coupling", "program": "dft", "known_error": "We have no test on such magnets, and in our tests on four magnetic dioxides of actinides HSE06 missed the measured gap by 0.3 eV on average."}, "notes": ["The least direct gap is taken within one spin.", "HSE06 with spin–orbit coupling isn't set up here for magnets.", "Spin–orbit coupling, which is left out, splits a partly filled f shell, and may change this gap markedly.", "Coordinates of k are in the reciprocal axes of the conventional cell.", "The remaining notes are on the crystal's structure and ground state.", "A partly filled 5f shell has several states in r²SCAN, and a calculation can end in one that is up to 0.1 eV per atom above the lowest, with another gap and another ranking of the magnetic orders.", "The ground state's moments on uranium and neptunium are the spins alone, without the orbital moments that spin–orbit coupling brings. The real moments on uranium and neptunium, and their order, may be quite different, or they may vanish.", "r²SCAN puts the filled 5f levels of uranium and neptunium too high and the empty ones too low, which can close a gap, and then makes its magnetic order unreliable.", "r²SCAN+rVV10 can give a metal moments that are too large, or that the real one lacks, and can choose the wrong order."], "caution": "Some of these results are doubtful; see the notes after them.", "structure": {"cell": {"a": 7.119, "b": 12.258, "c": 8.07, "beta": 107.02}, "sites": [["Rb", "4g", 0, 0.1662, 0], ["U", "4h", 0, 0.3344, 0.5], ["Np", "2c", 0, 0, 0.5], ["S", "4i", 0.2735, 0, 0.3103], ["S", "8j", 0.2285, 0.1702, 0.6901]], "relaxed_in": "r²SCAN+rVV10", "starting_structure": "a calculated one from the Alexandria database"}, "values": {"band_gap_eV": 0.41, "gap_type": "indirect", "valence_top_at": "zone-boundary point k = (0, 1, 0.5)", "conduction_bottom_at": "zone-boundary point k = (0.5, 0.5, 0)", "least_direct_gap_eV": 0.55, "least_direct_gap_at": "zone-boundary point k = (0.5, 0.5, 0)"}, "ground_state": {"method": "r²SCAN+rVV10", "program": "dft", "energy_above_hull_meV_per_atom": 8, "band_gap_eV": 0.0, "band_gap_with_spin_orbit_eV": 0.0, "magnetic_order": "ferromagnetic", "kind_of_order_is_decided_in_this_method": false}, "notes_on_the_results": {"notes": ["Both edges belong to the majority spin.", "HSE06's state is the lower of two that were found with the d or f orbitals filled differently, by 9 meV per atom.", "The remaining notes are on the crystal's structure and ground state.", "The magnetic order is undecided, since the states that were compared may fill their orbitals differently.", "The ground state's bands, in r²SCAN+rVV10, touch or overlap only slightly, and that functional can close a real gap.", "Spin–orbit coupling takes the ground state's density of states at the Fermi level from 0.14 to 0.00 per eV per atom."]}, "run_times": {"this_property": ["HSE06 single point with band energies (11 atoms, 48 k-points, bands at 7 k-points, spin-polarised): 26 min on 16 vCPUs (Intel Xeon).", "HSE06 single point with band energies, 2 runs (11 atoms, 48 k-points, spin-polarised): 13 min (bands at 7 k-points) and 14 min (bands at 8 k-points) on 32 vCPUs (Intel Xeon).", "PBEsol+U single point, 2 runs (11 atoms, 8 k-points, spin-polarised): 26 s to 2.2 min each on 4 vCPUs (Intel Xeon).", "PBEsol+U search for the lowest filling of the orbitals (11 atoms, 8 k-points, spin-polarised, light settings): 4.4 min on 4 vCPUs (Intel Xeon).", "Together these used 21 vCPU-hours."]}}